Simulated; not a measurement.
{"formula": "RbTl2NpCl6", "space_group": "R3", "property": "refractive index and optical absorption", "method": {"name": "r²SCAN+rVV10 by independent particles, moved to HSE06's gap, without excitons, local fields, phonons or spin–orbit coupling", "program": "dft", "known_error": "We have no test on magnets, and in our tests on 54 other crystals with direct gaps over 1.2 eV, it missed the refractive index measured below the gap by 3% on average."}, "notes": ["In a magnet one shift for all transitions is crude, and those within an ion's own shell, which colour many such crystals, are missing. With Tl and Np, spin–orbit coupling could lower the edge by anything from almost nothing to about 1.2 eV, and no value from this spectrum is corrected for that. If p, d or f levels of Tl and Np form a band edge, spin–orbit coupling mixes them, which can brighten a weak or forbidden transition, though not one that parity forbids, and can shrink the spread between polarisations. r²SCAN+rVV10 misplaces the f levels of Np, so the transitions from or to them are unreliable.", "Spin–orbit coupling, which is left out, splits a partly filled f shell, and may change the gap and this spectrum markedly.", "The onsets share the error of HSE06's gap. We have no test on such magnets, and in our tests on four magnetic dioxides of actinides HSE06 missed the measured gap by 0.3 eV on average.", "Coordinates of k are in the reciprocal axes of the conventional cell.", "The remaining notes are on the crystal's structure and ground state.", "A partly filled 5f shell has several states in r²SCAN, and a calculation can end in one that is up to 0.1 eV per atom above the lowest, with another gap and another ranking of the magnetic orders.", "The ground state's moments on neptunium are the spins alone, without the orbital moments that spin–orbit coupling brings. The real moments on neptunium, and their order, may be quite different, or they may vanish.", "r²SCAN puts the filled 5f levels of neptunium too high and the empty ones too low, so the real gap may be much wider than r²SCAN's, as it was by 1.5 to 2 eV in our tests of three dioxides.", "With spin–orbit coupling a gap in r²SCAN+rVV10 is usually too narrow, so it needn't be nearer the real one than the gap without.", "r²SCAN+rVV10 can choose the wrong magnetic order, or give one to a crystal that really has none."], "caution": "The crystal's structure or ground state is in some doubt; see the notes after the results.", "values": {"refractive_index_at_long_wavelengths": 1.75, "electronic_permittivity": 3.05, "refractive_index_at_589_nm": 1.78, "refractive_index_at_589_nm_by_polarisation": {"across c": 1.78, "along c": 1.77}, "birefringence_at_long_wavelengths": 0.005, "birefringence_at_589_nm": 0.003, "abbe_number": 35, "onset_of_direct_absorption_at_1_per_μm_eV": 4.53, "onset_above_band_gap_eV": 0.87, "onset_of_direct_absorption_at_10_per_μm_eV": 5.11, "direct_absorption_at_589_nm_per_μm": 0, "efficiency_of_an_ideal_solar_cell_0.5_μm_thick_by_direct_absorption_percent": 0.1}, "structure": {"cell": {"a": 7.964, "c": 18.542}, "sites": [["Rb", "3a", 0, 0, 0], ["Tl", "3a", 0, 0, 0.2265], ["Tl", "3a", 0, 0, 0.7426], ["Np", "3a", 0, 0, 0.518], ["Cl", "9b", -0.0052, 0.7358, 0.616], ["Cl", "9b", 0.0696, 0.3449, 0.1112]], "relaxed_in": "r²SCAN+rVV10", "starting_structure": "a calculated one from the Alexandria database"}, "ground_state": {"method": "r²SCAN+rVV10", "program": "dft", "energy_above_hull_meV_per_atom": 67, "magnetic_order": "ferromagnetic", "kind_of_order_is_decided_in_this_method": false}, "notes_on_the_results": {"notes": ["Every transition is moved up by 1.75 eV, which makes the least direct gap 3.67 eV, as in HSE06. That is also its band gap, to within 0.02 eV.", "The transition across r²SCAN+rVV10's least direct gap, at the zone-boundary point k = (0, 0.5, 1), is forbidden or nearly so: its Kane energy 2|p|²/m is under 0.01 eV. The first transition at that point whose mean Kane energy is 1 eV or more lies 2.99 eV higher.", "Direct absorption that is under 1 per μm, but can still matter in a thick piece, begins at the least direct gap of 3.67 eV.", "Some polarisation reaches 1 per μm at 4.45 eV, and at 4.62 eV all of them do, a spread of 0.17 eV. By axis, it is first reached at 4.62 eV across c and 4.45 eV along c.", "Up to 11 eV, the mean ε₂, smoothed by 0.1 eV, has peaks of 0.82 at 5.2 eV and 5.5 at 8.1 eV.", "The remaining notes are on the crystal's structure and ground state.", "The crystal's relaxation moved far from the starting structure.", "The magnetic order is undecided, since the lowest states are too close to rank with confidence. The spins lie 7.7 Å or more apart and hardly couple, so they would be paramagnetic at all but the lowest temperatures."]}, "run_times": {"this_property": ["HSE06 single point with band energies, 2 runs (10 atoms, 3×3×3 k-mesh, bands at 5 k-points, spin-polarised): 4.0 to 5.6 min each on 16 vCPUs (Intel Xeon).", "PBEsol+U single point, 3 runs (10 atoms, 2×2×2 k-mesh, spin-polarised): 13 to 52 s each on 4 vCPUs (Intel Xeon), summing to 93 s.", "PBEsol+U search for the lowest filling of the orbitals (10 atoms, 2×2×2 k-mesh, spin-polarised, light settings): 2.4 min on 4 vCPUs (Intel Xeon).", "r²SCAN+rVV10 single point with independent-particle optics, 2 runs (10 atoms, 128 k-points, spin-polarised): 83 s (1 k-point for the optics, 33 empty bands) and 12 min (71 empty bands, k·p interpolation between the k-points) on 16 vCPUs (Intel Xeon).", "Together these used 6.5 vCPU-hours."]}}